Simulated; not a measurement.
{"formula": "RbNaWSe4", "space_group": "P2_1/m", "property": "relaxed structure and formation energy", "method": {"name": "r²SCAN+rVV10", "program": "dft"}, "notes": ["A learned potential took the relaxation's first steps, and DFT finished it. No distortion of lower symmetry was looked for, except any that an order of spins or orbitals brings, so the crystal may be unstable against one.", "The values with spin–orbit coupling rest on a further run, with no atom moved. All the others leave it out.", "The hull is built from a list of measured and predicted phases of these elements, in the same method. Most of those were relaxed by a learned potential and then loosely by DFT, which in a few left the potential's cell as it was.", "In our tests the cohesive energies of 22 transition metals missed by 0.4 eV per atom on average, and a compound carries its elements' errors in proportion.", "A label such as Se1 counts that element's sites, in the structure's order.", "The formation energy is relative to bcc Rb, bcc Na, bcc W and trigonal Se.", "Our list of phases has no other structure of this formula, so none was compared.", "The gap in r²SCAN+rVV10 is typically 20 to 30% too narrow, by our tests."], "structure": {"cell": {"a": 6.713, "b": 7.201, "c": 9.344, "beta": 108.78}, "sites": [["Rb", "2e", 0.2261, 0.25, 0.4256], ["Na", "2e", 0.2716, 0.25, 0.9538], ["W", "2e", 0.6982, 0.25, 0.8128], ["Se", "2e", 0.9011, 0.25, 0.0639], ["Se", "2e", 0.8997, 0.25, 0.6513], ["Se", "4f", 0.4775, 0.507, 0.7662]], "relaxed_in": "r²SCAN+rVV10", "before_relaxation": {"source": "a calculated one from the Alexandria database", "space_group": "P2_1/m", "cell": {"a": 6.937, "b": 7.372, "c": 9.548, "beta": 108.11}, "sites": [["Rb", "2e", 0.2312, 0.25, 0.4274], ["Na", "2e", 0.2685, 0.25, 0.9517], ["W", "2e", 0.7033, 0.25, 0.8159], ["Se", "2e", 0.8999, 0.25, 0.0621], ["Se", "2e", 0.9022, 0.25, 0.6566], ["Se", "4f", 0.4884, 0.504, 0.7713]]}}, "values": {"formation_energy_eV_per_atom": -0.878, "energy_above_hull_meV_per_atom": 27, "cohesive_energy_eV_per_atom": 3.9, "band_gap_eV": 1.44, "gap_is_direct": false, "least_direct_gap_eV": 1.55, "density_g_per_cm3": 4.72, "volume_Å3_per_atom": 30.55, "magnetic_order": "none", "formation_energy_with_spin_orbit_eV_per_atom": -0.872, "band_gap_with_spin_orbit_eV": 1.44, "least_direct_gap_with_spin_orbit_eV": 1.55, "dimensions_of_bonding": 3, "is_polar": false, "nearest_neighbours_Å": {"W–Se": 2.3, "Na–Se": 2.98, "Rb–Se": 3.38}, "neighbours": {"Rb": "8 Se at 3.38 to 3.72 Å [1 more Se at 4.33 Å]", "Na": "6 Se at 2.98 to 3.16 Å [NaSe₆ trigonal prism; 2 more Se at 3.77 Å]", "W": "4 Se (1 at 2.30, 2 at 2.32 and 1 at 2.33 Å) [WSe₄ tetrahedron, angles 106 to 113°]", "Se1": "1 W at 2.30 Å, 1 Na at 2.98 Å and 1 Rb at 3.38 Å", "Se2": "1 W at 2.33 Å, 1 Na at 3.11 Å and 3 Rb (1 at 3.50 and 2 at 3.72 Å)", "Se3": "1 W at 2.32 Å, 2 Na at 3.15 and 3.16 Å and 2 Rb at 3.54 and 3.60 Å"}, "shortest_distances_of_other_pairs_Å": {"Na–W": 3.52, "Rb–W": 3.97}, "lowest_mixture_of_other_formulas": [{"formula": "Rb2WSe4", "space_group": "Pnma", "share_of_atoms": 0.5, "formation_energy_eV_per_atom": -0.981, "structure_is_from": "the Materials Project"}, {"formula": "Na2Se2", "space_group": "P6_3/mmc", "share_of_atoms": 0.286, "formation_energy_eV_per_atom": -0.987, "structure_is_from": "the Materials Project"}, {"formula": "WSe2", "space_group": "P6_3/mmc", "share_of_atoms": 0.214, "formation_energy_eV_per_atom": -0.614, "structure_is_from": "the Materials Project"}], "energy_above_that_mixture_meV_per_atom": 27}, "notes_on_the_results": {"notes": ["Through its 6 Se, Na shares edges with 2 Na and 2 W, and corners with 2 W. Through its 4 Se, W shares edges with 2 Na, and corners with 2 Na. That count leaves out Rb.", "No moments survive from a start with parallel spins.", "The band gap is indirect, from a point near k = (0.38, 0, −0.31) to Γ. The least direct gap lies at Γ. Here k is in the reciprocal axes of the conventional cell."], "on_the_method": {"known_error": "On compounds with a large volume per atom in our tests, it missed measured formation enthalpies by 0.06 eV per atom and volumes by 1.7% on average. Its competing phases and elements may have used any of our builds. Put on one zero, their energies agreed within 0.13 meV per atom in nine of ten, but about one magnetic run in fifty ended in another state."}}, "run_times": {"relaxation_and_ground_state": ["The learned potential PET-MAD, first guess at the structure, which DFT may not use (14 atoms): 10 s on 4 vCPUs (Intel Xeon).", "r²SCAN+rVV10 single point, 2 runs (14 atoms): 14 s (18 k-points) and 54 s (24 k-points, spin-polarised) on 4 vCPUs (Intel Xeon).", "r²SCAN+rVV10 single point (14 atoms, 100 k-points): 6 s on 16 vCPUs (AMD EPYC).", "r²SCAN+rVV10 relaxation (14 atoms, 24 k-points, 6 steps): 14 s on 16 vCPUs (Intel Xeon).", "r²SCAN+rVV10 single point with band energies, 2 runs (14 atoms, 24 k-points): 10 s (bands at 27 k-points) and 29 s (bands at 71 k-points) on 16 vCPUs (Intel Xeon).", "r²SCAN+rVV10+SOC single point with band energies (14 atoms, 18 k-points, bands at 15 k-points): 22 s on 16 vCPUs (Intel Xeon).", "Together these used 27 vCPU-minutes."]}}